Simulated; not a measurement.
{"formula": "CsCo4Cl8", "space_group": "P3", "property": "relaxed structure and formation energy", "method": {"name": "r²SCAN+U+rVV10 (U = 2.3 eV on Co)", "program": "dft", "known_error": "On oxides and halides with a U in our tests, it missed measured formation enthalpies by 0.03 eV per atom and volumes by 2% on average. Its competing phases and elements may have used any of our builds. Put on one zero, their energies agreed within 0.13 meV per atom in nine of ten, but about one magnetic run in fifty ended in another state."}, "notes": ["A learned potential took the relaxation's first steps, and DFT finished it. No distortion of lower symmetry was looked for, except any that an order of spins or orbitals brings, so the crystal may be unstable against one.", "The hull is built from a list of measured and predicted phases of these elements, in the same method. Most of those were relaxed by a learned potential and then loosely by DFT, which in a few left the potential's cell as it was.", "The energies of the metals with a U, and of O₂, F₂ and Cl₂, each have a shift that is fitted to measured formation enthalpies.", "A label such as Co1 counts that element's sites, in the structure's order.", "The formation energy is relative to bcc Cs, Co's fitted energy and Cl₂'s fitted energy.", "Our list of phases has no other structure of this formula, so none was compared.", "In our tests on five chlorides and bromides, the gap in r²SCAN with a U was up to 1.5 eV too narrow.", "r²SCAN+U+rVV10 can choose the wrong magnetic order, or give one to a crystal that really has none.", "With a U, an order of the d orbitals can distort a crystal far more than it really does."], "caution": "Some of these results are doubtful; see the notes after them.", "structure": {"cell": {"a": 6.453, "c": 9.03}, "sites": [["Cs", "1a", 0, 0, 0], ["Co", "1b", "1/3", "2/3", 0.2512], ["Co", "1b", "1/3", "2/3", 0.7431], ["Co", "1c", "2/3", "1/3", 0.2578], ["Co", "1c", "2/3", "1/3", 0.7388], ["Cl", "1b", "1/3", "2/3", 0.9973], ["Cl", "1c", "2/3", "1/3", 0.9983], ["Cl", "3d", 0.3264, 0.3221, 0.666], ["Cl", "3d", 0.3268, 0.004, 0.3318]], "relaxed_in": "r²SCAN+U+rVV10 (U = 2.3 eV on Co)", "before_relaxation": {"source": "a calculated one from the Alexandria database", "space_group": "P-31m", "cell": {"a": 6.562, "c": 9.937}, "sites": [["Cs", "1a", 0, 0, 0], ["Co", "4h", "1/3", "2/3", 0.2316], ["Cl", "2c", "1/3", "2/3", 0], ["Cl", "6k", 0.3506, 0, 0.3066]]}}, "values": {"formation_energy_eV_per_atom": -1.095, "energy_above_hull_meV_per_atom": 137, "band_gap_eV": 0.4, "gap_is_direct": true, "least_direct_gap_eV": 0.4, "density_g_per_cm3": 3.33, "volume_Å3_per_atom": 25.05, "magnetic_order": "ferrimagnetic", "kind_of_order_is_decided_in_this_method": true, "net_moment_μB_per_formula_unit": 5.0, "dimensions_of_bonding": 2, "is_polar": false, "nearest_neighbours_Å": {"Co–Cl": 2.26, "Cs–Cl": 3.66}, "neighbours": {"Cs": "12 Cl (3 at 3.66, 3 at 3.67 and 6 at 3.73 Å) [CsCl₁₂ cuboctahedron]", "Co1 and Co2": "4 Cl at 2.29 to 2.32 Å [CoCl₄ tetrahedron]", "Co3 and Co4": "4 Cl at 2.26 to 2.34 Å [CoCl₄ tetrahedron]", "Cl1 and Cl2": "2 Co at 2.29 to 2.34 Å (180° apart) and 3 Cs at 3.73 Å", "Cl3 and Cl4": "2 Co at 2.26 to 2.32 Å (109° apart) and 1 Cs at 3.66 to 3.67 Å"}, "shortest_distances_of_other_pairs_Å": {"Co–Co": 3.73}, "lowest_mixture_of_other_formulas": [{"formula": "CoCl2", "space_group": "R-3m", "share_of_atoms": 0.577, "formation_energy_eV_per_atom": -1.06, "structure_is_from": "the Materials Project"}, {"formula": "CsCoCl3", "space_group": "P6_3/mmc", "share_of_atoms": 0.385, "formation_energy_eV_per_atom": -1.615, "structure_is_from": "the Materials Project"}, {"formula": "Co", "share_of_atoms": 0.038}], "energy_above_that_mixture_meV_per_atom": 137}, "notes_on_the_results": {"notes": ["The crystal's structure is within 0.1 Å of space group P-31m.", "The crystal's relaxation began in space group P-31m with 13 atoms in the primitive cell, and didn't keep that symmetry.", "Through its 4 Cl, each Co shares corners with 4 Co (Co–Cl–Co 109 to 180°). That count leaves out Cs.", "The strongest bonds, judged by their lengths, form layers, and the shortest contact between those is Cl–Cl at 3.65 Å.", "The lowest calculated mixture of competing phases rests on the fitted energy of Co, with which that metal's compounds are usually off by 0.1 eV for each of its atoms, and seldom by over 0.3. Alloys and other metal-rich compounds of Co are left out in r²SCAN+U+rVV10, and one of them might lower the mixture.", "Against the structure on which the magnetic orders were first compared, the lowest one's relaxation shifts atoms by up to 0.07 Å.", "Occupations of the d shells' natural orbitals, out of 1 for each spin, with U = 2.3 eV on Co: Co2, majority 0.99 × 5 and minority 0.99 × 2, 0.54, 0.06 × 2; Co3, majority 1.00 × 4, 0.99 and minority 0.99 × 2, 0.12 × 2, 0.10; Co1, majority 0.99 × 5 and minority 0.98 × 2, 0.58, 0.06 × 2; Co4, majority 1.00 × 2, 0.99 × 3 and minority 0.99 × 2, 0.12 × 2, 0.10.", "The electrons with a U may settle in several states, and this is the lowest that a search found in this cell. The orbitals with a U have less symmetry than the starting structure, and the atoms were free to follow.", "The band gap is direct, at A. Both edges of the gap belong to the minority spin."]}, "run_times": {"relaxation_and_ground_state": ["The learned potential PET-OMat, first guess at the structure, which DFT may not use (13 atoms): 8 s on 4 vCPUs (Intel Xeon).", "r²SCAN+U+rVV10 single point (13 atoms, 24 k-points, spin-polarised): 92 s on 4 vCPUs (Intel Xeon).", "r²SCAN+U+rVV10 search for the lowest filling of the orbitals, 4 runs (13 atoms, 12 k-points, spin-polarised, light settings): 9.2 to 23 min each on 4 vCPUs (Intel Xeon), summing to 56 min.", "r²SCAN+U+rVV10 single point, 11 runs (13 atoms): from 24 s (24 k-points, spin-polarised) to 2.4 min (48 k-points, spin-polarised, light settings) on 4 vCPUs (Intel Xeon), summing to 11 min.", "r²SCAN+U+rVV10 single point, 29 runs (spin-polarised): from 8 s (13 atoms, 63 k-points, light settings) to 1.8 min (52 atoms, 16 k-points, light settings) on 16 vCPUs, summing to 17 min.", "r²SCAN+U+rVV10 relaxation, 10 runs (13 atoms, spin-polarised): from 19 s (120 k-points, 6 steps) to 5.6 min (288 k-points, 4 steps) on 16 vCPUs, summing to 21 min.", "r²SCAN+U+rVV10 single point with band energies, 3 runs (13 atoms, 120 k-points, spin-polarised): from 46 s (bands at 25 k-points) to 2.2 min (bands at 239 k-points) on 16 vCPUs (Intel Xeon), summing to 4.1 min.", "Together these used 16 vCPU-hours."]}}